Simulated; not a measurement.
{"formula": "Li2MnGeO4", "space_group": "Pmn2_1", "property": "orbital make-up of the electronic states", "method": {"name": "r²SCAN+U (U = 1.7 eV on Mn), with Löwdin's projections of the states", "program": "our DFT code", "known_error": "In our tests on eleven compounds of Cr to Ni, VASP's U, which acts on other orbitals than our DFT code's, gave the d states 1 to 9 points more of the valence edge, in one made the lowest empty state another band's, and moved the d states' centre up by up to 0.4 eV and the anion's p down by up to 0.6 in the five where those were compared, while another choice of orbitals often changes a share by 10 to 60% of itself."}, "notes": ["Our DFT code projects the states on free atoms' orbitals, made orthogonal by Löwdin's method, and our own script averages over energy, so counts and shares are approximate.", "A shell's centre is the mean energy of the middle 80% of its filled states, over all its element's atoms, and its marks are the means around their 10% and 90% points. Its count includes its share of the bonds, so a formally empty shell has one too.", "What a shell has below the lowest energy that is counted, as in the 2s bands of N, O and F, is left out, so its count can be short.", "Energies are from the valence-band top, and states are counted down to −12 eV, or −17 for Ge 4s. A shell may have gaps between its marks, so its centre is a mean and needn't be a level. Weight in a distant band can pull a mark far out, and the centre too.", "The U lowers the filled states of the shell that it acts on and raises the empty ones, so these figures depend on its size.", "The shares of the highest filled and the lowest empty state are means over any states that are degenerate with them. Those within 0.3 eV can differ, since a flatter band nearby can outweigh that state.", "The remaining notes are on the crystal's structure and ground state.", "In our tests on oxides of divalent Mn or Ni, the gap in r²SCAN with a U was mostly too narrow, by up to 1.8 eV.", "r²SCAN+U can choose the wrong magnetic order, or give one to a crystal that really has none."], "caution": "Some of these results are doubtful; see the notes after them.", "structure": {"cell": {"a": 6.464, "b": 5.446, "c": 5.057}, "sites": [["Li", "4b", 0.2497, 0.1691, 0], ["Mn", "2a", 0, 0.3235, 0.4977], ["Ge", "2a", 0, 0.6779, 0.0062], ["O", "2a", 0, 0.3666, 0.9061], ["O", "2a", 0, 0.6819, 0.3548], ["O", "4b", 0.2224, 0.8281, 0.8874]], "relaxed_in": "r²SCAN+U (U = 1.7 eV on Mn)", "starting_structure": "a calculated one from the Materials Project"}, "values": {"filled_shells": {"Mn 3d": {"electrons_per_atom": 5.2, "centre_eV": -1.92, "lower_mark_eV": -4.3, "upper_mark_eV": -0.2}, "Ge 4s": {"electrons_per_atom": 0.5, "centre_eV": -7.36, "lower_mark_eV": -7.5, "upper_mark_eV": -6.8}, "Ge 4p": {"electrons_per_atom": 1.0, "centre_eV": -4.64, "lower_mark_eV": -5.1, "upper_mark_eV": -3.0}, "O 2p": {"electrons_per_atom": 5.2, "centre_eV": -3.0, "lower_mark_eV": -5.5, "upper_mark_eV": -1.2}}, "shares_within_0.3_eV_of_the_valence_band_top_percent": {"Mn 3d": 50, "O 2p": 46, "Ge 4p": 1, "the rest": 3}, "shares_within_0.3_eV_of_the_conduction_band_bottom_percent": {"O 2p": 10, "Ge 4s": 8, "Mn 3d": 2, "the rest": 80}, "shares_of_the_highest_filled_state_percent": {"Mn 3d": 50, "O 2p": 46, "the rest": 3}, "shares_of_the_lowest_empty_state_percent": {"Ge 4s": 8, "O 2p": 7, "Mn 3d": 1, "the rest": 84}}, "ground_state": {"method": "r²SCAN+U", "program": "our DFT code", "energy_above_hull_meV_per_atom": 0, "magnetic_order": "antiferromagnetic"}, "notes_on_the_results": {"notes": ["The rest of the states lies in shells that aren't named, such as most elements' outer s, or in no orbital, as between the atoms. At the conduction-band bottom it is so large that the named shells are a poor description. Most metals' empty p shells aren't projected on, so their neighbours' counts and shares take in part of that weight."]}, "run_times": {"this_property": ["Our DFT code, r²SCAN+U single point with density of states (32 atoms, 4×4×4 k-mesh, 9×9×9 k-mesh for the density of states, spin-polarised): 3.5 min on 16 vCPUs (AMD EPYC)."]}}